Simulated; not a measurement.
{"formula": "CuIn2AsS2", "space_group": "I-4m2", "property": "relaxed structure and formation energy", "method": {"name": "r²SCAN", "program": "dft", "known_error": "On compounds other than oxides and halides in our tests, it missed measured formation enthalpies by 0.06 eV per atom and volumes by 1.6% on average. Its competing phases and elements may have used any of our builds. Put on one zero, their energies agreed within 0.13 meV per atom in nine of ten, but about one magnetic run in fifty ended in another state."}, "notes": ["A learned potential took the relaxation's first steps, and DFT finished it. No distortion of lower symmetry was looked for, except any that an order of spins or orbitals brings, so the crystal may be unstable against one.", "The hull is built from a list of measured and predicted phases of these elements, in the same method. Most of those were relaxed by a learned potential and then loosely by DFT, which in a few left the potential's cell as it was.", "In our tests the cohesive energies of 22 transition metals missed by 0.4 eV per atom on average, and a compound carries its elements' errors in proportion.", "Our list of phases has no other structure of this formula, so none was compared.", "r²SCAN puts Cu's and Ag's filled d levels too high, so such a compound's gap is typically 0.6 to 1.1 eV too narrow, and can close."], "caution": "Some of these results are doubtful; see the notes after them.", "values": {"formation_energy_eV_per_atom": -0.523, "energy_above_hull_meV_per_atom": 34, "cohesive_energy_eV_per_atom": 3.43, "band_gap_eV": 0.0, "states_at_fermi_level_per_eV_per_atom": 0.004, "unenhanced_sommerfeld_coefficient_mJ_per_K2_per_mol_of_atoms": 0.01, "density_g_per_cm3": 5.08, "volume_Å3_per_atom": 23.54, "magnetic_order": "none", "dimensions_of_bonding": 3, "is_polar": false, "nearest_neighbours_Å": {"Cu–S": 2.34, "In–S": 2.52, "In–As": 2.6}, "neighbours": {"Cu": "4 S at 2.34 Å [CuS₄ tetrahedron, angles 104 to 122°]", "In": "2 S at 2.52 Å and 2 As at 2.60 Å [InS₂As₂ tetrahedron, angles 104 to 111°]", "As": "4 In at 2.60 Å", "S": "2 Cu at 2.34 Å and 2 In at 2.52 Å"}, "shortest_distances_of_other_pairs_Å": {"Cu–In": 3.9}, "lowest_mixture_of_other_formulas": [{"formula": "CuInS2", "space_group": "I-42d", "share_of_atoms": 0.667, "formation_energy_eV_per_atom": -0.64, "structure_is_from": "the Materials Project"}, {"formula": "InAs", "space_group": "F-43m", "share_of_atoms": 0.333, "formation_energy_eV_per_atom": -0.39, "structure_is_from": "the Materials Project"}], "energy_above_that_mixture_meV_per_atom": 34}, "structure": {"cell": {"a": 4.098, "c": 16.815}, "sites": [["Cu", "2a", 0, 0, 0], ["In", "4e", 0, 0, 0.345], ["As", "2c", 0, 0.5, 0.25], ["S", "4f", 0, 0.5, 0.5676]], "relaxed_in": "r²SCAN", "before_relaxation": {"source": "a calculated one, made by putting other elements into a structure from the Materials Project or the Crystallography Open Database and relaxing it with the learned potential PET-OMat", "space_group": "I-4m2", "cell": {"a": 4.146, "c": 16.91}, "sites": [["Cu", "2a", 0, 0, 0], ["In", "4e", 0, 0, 0.3455], ["As", "2c", 0, 0.5, 0.25], ["S", "4f", 0, 0.5, 0.5665]]}}, "notes_on_the_results": {"notes": ["The states at the Fermi level are averaged over about 0.1 eV. The mesh of k-points doesn't resolve so few, so they and the Sommerfeld coefficient are only rough.", "Through its 4 S, Cu shares corners with 4 Cu (Cu–S–Cu 122°) and 8 In. Through its 2 As and 2 S, In shares corners with 4 Cu and 8 In (In–S/As–In 104 to 112°).", "The formation energy is relative to fcc Cu, tetragonal In, black As (not its usual form) and orthorhombic S₈.", "No moments survive from a start with parallel spins.", "Any gap is under 0.05 eV, as the valence and conduction bands touch or nearly do. They are at most 0.01 eV apart."]}, "run_times": {"relaxation_and_ground_state": ["The learned potential PET-MAD, first guess at the structure, which DFT may not use (6 atoms): 16 s on 4 vCPUs (AMD EPYC).", "r²SCAN single point, 4 runs (6 atoms): from 10 s (243 k-points, light settings) to 14 s (243 k-points, spin-polarised, light settings) on 4 vCPUs (Intel Xeon), summing to 46 s.", "r²SCAN relaxation (6 atoms, 243 k-points, 4 steps): 8 s on 4 vCPUs (AMD EPYC 9R45).", "r²SCAN single point with band energies, 3 runs (6 atoms, 400 k-points): from 8 s (bands at 11 k-points) to 32 s (bands at 462 k-points) on 4 vCPUs, summing to 67 s.", "Together these used 9.1 vCPU-minutes."]}}